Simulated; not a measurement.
{"formula": "GaIrS", "space_group": "Pmn2_1", "property": "effective masses", "method": {"name": "r²SCAN without spin–orbit coupling or phonons, as the bare bands' conductivity masses, averaged over each edge's carriers at 300 K", "program": "The DFT code and BoltzTraP2 26.3.1", "known_error": "In our tests against HSE06 with spin–orbit coupling, r²SCAN's mean masses were 8% off for the electrons of 12 semiconductors and 13% off for the holes of nine, which were mostly too light."}, "notes": ["A carrier's mass is the harmonic mean over directions.", "The distance to the next band is the least at one k-point, among the states within 0.1 eV of the edge.", "Spin–orbit coupling on its heavy atoms can change the masses markedly.", "Spin–orbit coupling splits a degenerate valence top, and can make the holes' density-of-states mass lighter.", "Coordinates of k are in the reciprocal axes of the conventional cell.", "The remaining notes are on the crystal's structure and ground state.", "With spin–orbit coupling a gap in r²SCAN is usually too narrow, so it needn't be nearer the real one than the gap without."], "structure": {"cell": {"a": 2.924, "b": 5.437, "c": 6.151}, "sites": [["Ga", "2a", 0, 0.0778, 0], ["Ir", "2a", 0, 0.2789, 0.3561], ["S", "2a", 0, 0.4225, 0.7376]], "relaxed_in": "r²SCAN", "starting_structure": "a calculated one from the Alexandria database"}, "values": {"electron_mass_mₑ": 0.69, "electron_masses_by_direction_mₑ": {"along b": 0.47, "along a": 0.54, "along c": 2.9}, "electron_density_of_states_mass_mₑ": 1.8, "effective_density_of_conduction_states_at_300_K_per_cm3": 5.8e+19, "conduction_bottom_at": "near k = (0.19, 0, 0)", "distance_to_the_next_conduction_band_eV": 0.21, "hole_mass_mₑ": 0.46, "hole_masses_by_direction_mₑ": {"along c": 0.26, "along a": 0.67, "along b": 0.88}, "hole_density_of_states_mass_mₑ": 0.91, "effective_density_of_valence_states_at_300_K_per_cm3": 2.2e+19, "valence_top_at": "zone-boundary point k = (0.5, 0, 0.5)", "distance_to_the_next_valence_band_eV": 0.0}, "ground_state": {"method": "r²SCAN", "program": "dft", "energy_above_hull_meV_per_atom": 64, "magnetic_order": "none"}, "notes_on_the_results": {"notes": ["Two bands meet at the valence top.", "The remaining notes are on the crystal's structure and ground state.", "At its size, the gap in r²SCAN is typically 20 to 40% too narrow, by our tests, and can be under half the real one."]}, "run_times": {"this_property": ["r²SCAN single point with band energies, 5 runs (6 atoms, 240 k-points): from 19 s (bands at 276 k-points) to 26 s (bands at 251 k-points) on 4 vCPUs (AMD EPYC), summing to 1.9 min.", "BoltzTraP2, band interpolation and Boltzmann transport (6 atoms, 4 bands, 596 irreducible k-points): 9 s on 4 vCPUs (AMD EPYC).", "Together these used 8.1 vCPU-minutes."]}}